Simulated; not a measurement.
{"formula": "LaPtSbO6", "space_group": "P312", "property": "infrared spectrum", "method": {"name": "r²SCAN, from the harmonic vibrations at Γ and the Born charges", "program": "dft", "known_error": "In our tests of r²SCAN on 200 measured infrared and Raman lines of 41 crystals, half of the frequencies were within 1.6% and nine in ten within 7%, soft ones worst, but no intensity was compared with a measurement."}, "notes": ["By symmetry, the optical modes are 3A1, seen in Raman spectra alone; 5A2, seen in infrared spectra alone; and 8E, seen in both Raman and infrared spectra.", "Only a few kinds of bond are examined in naming a mode's motion, so it may also stretch others.", "The lines are at their harmonic, transverse frequencies. Stability away from Γ wasn't calculated. Intensities are areas, averaged over directions and for a mole of the formula as it's written. A relative one has the largest as 100, and is null where symmetry forbids the line. Brackets give the direction of the field that is absorbed. Only the main shares of the kinetic energy are given.", "The values leave out spin–orbit coupling.", "The remaining notes are on the crystal's structure and ground state.", "In our tests on compounds of Rh, Ir, Pd, Pt or Au with oxygen or a halogen, the gap in r²SCAN was typically 30 to 50% narrower than HSE06's, which may itself be too wide."], "structure": {"cell": {"a": 5.274, "c": 5.214}, "sites": [["La", "1a", 0, 0, 0], ["Pt", "1d", "1/3", "2/3", 0.5], ["Sb", "1f", "2/3", "1/3", 0.5], ["O", "6l", 0.3657, 0.0026, 0.2899]], "relaxed_in": "r²SCAN", "starting_structure": "a calculated one, made by putting other elements into a structure from the Materials Project or the Crystallography Open Database and relaxing it with the learned potential PET-OMat"}, "values": {"infrared_active_lines": 13, "strongest_line_cm-1": 497, "its_intensity_km_per_mol": 2187, "total_intensity_km_per_mol": 6159, "highest_polar_longitudinal_frequency_cm-1": 685, "lines": [{"frequency_cm-1": 119, "symmetry": "E (⊥ c)", "relative_intensity": 16, "raman_active": true, "kinetic_energy": "La 74%"}, {"frequency_cm-1": 122, "symmetry": "A2 (∥ c)", "relative_intensity": 10, "raman_active": false, "kinetic_energy": "La 53%, Pt 26%, O 19%"}, {"frequency_cm-1": 181, "symmetry": "A2 (∥ c)", "relative_intensity": 0, "raman_active": false, "kinetic_energy": "Sb 54%, Pt 21%"}, {"frequency_cm-1": 228, "symmetry": "E (⊥ c)", "relative_intensity": 2, "raman_active": true, "kinetic_energy": "O 83%"}, {"frequency_cm-1": 249, "symmetry": "A2 (∥ c)", "relative_intensity": 4, "raman_active": false, "kinetic_energy": "O 76%"}, {"frequency_cm-1": 282, "symmetry": "E (⊥ c)", "relative_intensity": 9, "raman_active": true, "kinetic_energy": "Sb 53%, O 25%, Pt 22%"}, {"frequency_cm-1": 305, "symmetry": "E (⊥ c)", "relative_intensity": 8, "raman_active": true, "kinetic_energy": "O 89%"}, {"frequency_cm-1": 332, "symmetry": "A1", "relative_intensity": null, "raman_active": true, "kinetic_energy": "O 100%"}, {"frequency_cm-1": 497, "symmetry": "E (⊥ c)", "relative_intensity": 100, "raman_active": true, "kinetic_energy": "O 90%", "motion": "stretches Pt–O"}, {"frequency_cm-1": 522, "symmetry": "E (⊥ c)", "relative_intensity": 63, "raman_active": true, "kinetic_energy": "O 94%", "motion": "stretches Sb–O"}, {"frequency_cm-1": 532, "symmetry": "A2 (∥ c)", "relative_intensity": 5, "raman_active": false, "kinetic_energy": "O 92%", "motion": "stretches Sb–O"}, {"frequency_cm-1": 564, "symmetry": "A2 (∥ c)", "relative_intensity": 58, "raman_active": false, "kinetic_energy": "O 81%", "motion": "stretches Pt–O"}, {"frequency_cm-1": 591, "symmetry": "A1", "relative_intensity": null, "raman_active": true, "kinetic_energy": "O 100%", "motion": "stretches Pt–O and Sb–O"}, {"frequency_cm-1": 592, "symmetry": "E (⊥ c)", "relative_intensity": 1, "raman_active": true, "kinetic_energy": "O 99%", "motion": "stretches Pt–O"}, {"frequency_cm-1": 624, "symmetry": "E (⊥ c)", "relative_intensity": 5, "raman_active": true, "kinetic_energy": "O 96%", "motion": "stretches Sb–O"}, {"frequency_cm-1": 678, "symmetry": "A1", "relative_intensity": null, "raman_active": true, "kinetic_energy": "O 100%"}]}, "ground_state": {"method": "r²SCAN", "program": "dft", "energy_above_hull_meV_per_atom": 0, "magnetic_order": "none"}, "notes_on_the_results": {"notes": ["The Born charges, as means over directions and each element's atoms, are 4.71 for La, 2.61 for Pt, 4.52 for Sb and −1.97 for O. A line's dipole needn't follow from the mean Born charges, since their principal values run from 1.81 to 3.01 for Pt, from 2.87 to 5.35 for Sb and from −2.92 to −0.89 for O."]}, "run_times": {"this_property": ["r²SCAN DFPT Γ-point phonons, permittivity and Born charges with their ground state (9 atoms, 5×5×5 k-mesh, further k-points of its own for the field's response): 17 s on 16 vCPUs (AMD EPYC)."]}}